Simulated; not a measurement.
{"series": "Core levels of the products of the adsorption of HBr on the bare (100) faces of cubic nitrides and carbides", "what_changes": "the compound", "about": "These values are gathered from the members' own records, and the series may have further members that aren't given here. A pair of members is compared in the methods that have both. The methods disagree on it if two put it in opposite orders, each by more than any stated margin, and it's otherwise too close to tell if one is within that margin. Signs are counted likewise. A percentage is null where the mean size is within the margin. Agreement between methods doesn't show that they're right.", "quantities": [{"quantity": "Br 3d5/2 binding energy from the Fermi level, in eV", "methods_and_checks": ["Plane-wave PAW DFT in VASP 6.6.1, as the difference of total energies with and without a core hole, corrected on a surface for the hole's periodic images. Each functional takes the same structure, which r²SCAN+rVV10 in our DFT code relaxed, mostly from a learned potential's proposal. Each element's binding energies are tied to one measured line, so the functionals' agreement on their size shows little, and it's their changes between members that test them. The runs have a frozen core, and on our test molecules r²SCAN's 2p shifts of Al, Si, P and S were on average 6 to 7% larger than all-electron PySCF's, by up to 0.6 eV, and some metals' were off by as large a share or more. A small shift whose initial- and final-state parts nearly cancel can be off by a larger one. A member with unlike atoms of an element gives the sort that its note names. Unless the quantity names an element, that atom can be of another element from one member to the next, as the one that binds comes first. Outside metals each face has its own zero, its vacuum level, so a change of binding energy between faces includes that of their potentials, and spectra wouldn't show it as it stands. Members can differ in their site and coverage, and their own records have the known errors."], "members": [{"member": "bare TiN(100)", "note": "3d5/2 of Br, bonded to Ti of the surface; its sort is unchecked against measurements", "r²SCAN": 68.43, "RPBE": 68.46, "PBEsol": 68.38}, {"member": "bare cubic TaN(100), distorted", "note": "3d5/2 of Br, bonded to Ta of the surface; its own record has a doubt; its sort is unchecked against measurements. Here the slab is probably too thin or too distorted, so Ta's lines may be off by 0.8 eV, which can be most of a shift, and others are less sure.", "r²SCAN": 68.81, "RPBE": 68.86, "PBEsol": 68.76}], "agreement": {"margin": 0.1, "all methods": {"on_each_member's_sign": {"agree": 2, "disagree": 0}, "on_each_pair's_order": {"agree": 1, "disagree": 0}}, "RPBE against r²SCAN": {"on_each_member's_sign": {"agree": 2, "disagree": 0}, "on_each_pair's_order": {"agree": 1, "disagree": 0}, "mean_difference": 0.04, "mean_absolute_difference_as_percent_of_the_mean_size": 0.1, "mean_absolute_difference_in_changes_between_members_as_percent_of_their_mean_size": 5.3}, "PBEsol against r²SCAN": {"on_each_member's_sign": {"agree": 2, "disagree": 0}, "on_each_pair's_order": {"agree": 1, "disagree": 0}, "mean_difference": -0.05, "mean_absolute_difference_as_percent_of_the_mean_size": 0.1, "mean_absolute_difference_in_changes_between_members_as_percent_of_their_mean_size": 0.0}}}, {"quantity": "shift from free HBr's Br bonded to H, in eV", "methods_and_checks": ["Plane-wave PAW DFT in VASP 6.6.1, as the difference of total energies with and without a core hole, corrected on a surface for the hole's periodic images. Each functional takes the same structure, which r²SCAN+rVV10 in our DFT code relaxed, mostly from a learned potential's proposal. Each element's binding energies are tied to one measured line, so the functionals' agreement on their size shows little, and it's their changes between members that test them. The runs have a frozen core, and on our test molecules r²SCAN's 2p shifts of Al, Si, P and S were on average 6 to 7% larger than all-electron PySCF's, by up to 0.6 eV, and some metals' were off by as large a share or more. A small shift whose initial- and final-state parts nearly cancel can be off by a larger one. A member with unlike atoms of an element gives the sort that its note names. Unless the quantity names an element, that atom can be of another element from one member to the next, as the one that binds comes first. Outside metals each face has its own zero, its vacuum level, so a change of binding energy between faces includes that of their potentials, and spectra wouldn't show it as it stands. Members can differ in their site and coverage, and their own records have the known errors."], "members": [{"member": "bare TiN(100)", "note": "3d5/2 of Br, bonded to Ti of the surface; counted from free HBr's Br bonded to H; its sort is unchecked against measurements", "r²SCAN": -6.22, "RPBE": -6.27, "PBEsol": -6.07}, {"member": "bare cubic TaN(100), distorted", "note": "3d5/2 of Br, bonded to Ta of the surface; counted from free HBr's Br bonded to H; its own record has a doubt; its sort is unchecked against measurements. Here the slab is probably too thin or too distorted, so Ta's lines may be off by 0.8 eV, which can be most of a shift, and others are less sure.", "r²SCAN": -5.27, "RPBE": -5.32, "PBEsol": -5.11}], "agreement": {"margin": 0.1, "all methods": {"on_each_member's_sign": {"agree": 2, "disagree": 0}, "on_each_pair's_order": {"agree": 1, "disagree": 0}}, "RPBE against r²SCAN": {"on_each_member's_sign": {"agree": 2, "disagree": 0}, "on_each_pair's_order": {"agree": 1, "disagree": 0}, "mean_difference": -0.05, "mean_absolute_difference_as_percent_of_the_mean_size": 0.9, "mean_absolute_difference_in_changes_between_members_as_percent_of_their_mean_size": 0.0}, "PBEsol against r²SCAN": {"on_each_member's_sign": {"agree": 2, "disagree": 0}, "on_each_pair's_order": {"agree": 1, "disagree": 0}, "mean_difference": 0.155, "mean_absolute_difference_as_percent_of_the_mean_size": 2.7, "mean_absolute_difference_in_changes_between_members_as_percent_of_their_mean_size": 1.1}}}, {"quantity": "shift from the substrate's own line, of a surface atom that the species has changed, in eV", "methods_and_checks": ["Plane-wave PAW DFT in VASP 6.6.1, as the difference of total energies with and without a core hole, corrected on a surface for the hole's periodic images. Each functional takes the same structure, which r²SCAN+rVV10 in our DFT code relaxed, mostly from a learned potential's proposal. Each element's binding energies are tied to one measured line, so the functionals' agreement on their size shows little, and it's their changes between members that test them. The runs have a frozen core, and on our test molecules r²SCAN's 2p shifts of Al, Si, P and S were on average 6 to 7% larger than all-electron PySCF's, by up to 0.6 eV, and some metals' were off by as large a share or more. A small shift whose initial- and final-state parts nearly cancel can be off by a larger one. A member with unlike atoms of an element gives the sort that its note names. Unless the quantity names an element, that atom can be of another element from one member to the next, as the one that binds comes first. Outside metals each face has its own zero, its vacuum level, so a change of binding energy between faces includes that of their potentials, and spectra wouldn't show it as it stands. Members can differ in their site and coverage, and their own records have the known errors."], "members": [{"member": "bare TiN(100)", "note": "2p3/2 of surface Ti bonded to 5 N, and to Br of the species; its sort is unchecked against measurements", "r²SCAN": 0.47, "RPBE": 0.38, "PBEsol": 0.38}, {"member": "bare cubic TaN(100), distorted", "note": "4f7/2 of surface Ta bonded to 5 N, and to Br of the species; its own record has a doubt; its sort is unchecked against measurements. Here the slab is probably too thin or too distorted, so Ta's lines may be off by 0.8 eV, which can be most of a shift, and others are less sure.", "r²SCAN": -0.03, "RPBE": -0.08, "PBEsol": -0.09}], "agreement": {"margin": 0.1, "all methods": {"on_each_member's_sign": {"agree": 1, "disagree": 0, "too_close_to_tell": 1}, "on_each_pair's_order": {"agree": 1, "disagree": 0}}, "RPBE against r²SCAN": {"on_each_member's_sign": {"agree": 1, "disagree": 0, "too_close_to_tell": 1}, "on_each_pair's_order": {"agree": 1, "disagree": 0}, "mean_difference": -0.07, "mean_absolute_difference_as_percent_of_the_mean_size": 28.0, "mean_absolute_difference_in_changes_between_members_as_percent_of_their_mean_size": 8.0}, "PBEsol against r²SCAN": {"on_each_member's_sign": {"agree": 1, "disagree": 0, "too_close_to_tell": 1}, "on_each_pair's_order": {"agree": 1, "disagree": 0}, "mean_difference": -0.075, "mean_absolute_difference_as_percent_of_the_mean_size": 30.0, "mean_absolute_difference_in_changes_between_members_as_percent_of_their_mean_size": 6.0}}}]}